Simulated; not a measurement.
{"formula": "Ti4CuAu3", "space_group": "P4mm", "property": "plasma frequency and Fermi velocity", "method": {"name": "r²SCAN", "program": "The DFT code and BoltzTraP2 26.3.1", "known_error": "In our tests on 28 metals, its plasma frequencies missed the measured ones by 13% in the median and were mostly too high, most of all in the magnets Fe and FeSn, at 1.7 and 2.6 times the measured."}, "notes": ["BoltzTraP2 interpolated the bands from 384 irreducible k-points. The sums over the Fermi surface are at 300 K, without spin–orbit coupling. The plasma frequency is Drude's, unscreened. All electrons are taken to have one mean free path λ, which isn't calculated. Correlations that make electrons heavier are left out."], "structure": {"cell": {"a": 4.63, "c": 6.047}, "sites": [["Ti", "1a", 0, 0, 0], ["Ti", "1b", 0.5, 0.5, 0.0077], ["Ti", "2c", 0.5, 0, 0.7306], ["Cu", "1a", 0, 0, 0.5021], ["Au", "1b", 0.5, 0.5, 0.5108], ["Au", "2c", 0.5, 0, 0.2405]], "relaxed_in": "r²SCAN", "starting_structure": "a calculated one from the Open Quantum Materials Database"}, "values": {"plasma_frequency_eV": 3.44, "rms_fermi_velocity_1e5_m_per_s": 3.8, "resistivity_times_mean_free_path_1e-16_ohm_m2": 17.1, "lowest_plasma_frequency_eV": 2.72, "highest_plasma_frequency_eV": 3.75, "resistivity_times_mean_free_path_along_best_axis_1e-16_ohm_m2": 14.5, "resistivity_times_mean_free_path_along_worst_axis_1e-16_ohm_m2": 26.2}, "ground_state": {"method": "r²SCAN", "program": "dft", "energy_above_hull_meV_per_atom": 18, "magnetic_order": "none"}, "notes_on_the_results": {"notes": ["The plasma frequency is 3.75 eV in the ab plane and 2.72 along c, with a root mean square of 3.44. On their own k-mesh, these sums have 0.51 states per eV and atom at the Fermi level.", "The resistivity times λ is 14.5 × 10⁻¹⁶ Ω m² in the ab plane and 26.2 along c, with a harmonic mean of 17.1."]}, "run_times": {"this_property": ["r²SCAN single point with band energies, 2 runs (8 atoms, 360 k-points): 17 s (bands at 70 k-points) and 38 s (bands at 164 k-points) on 4 vCPUs (AMD EPYC).", "r²SCAN single point with band energies, 3 runs (8 atoms, 360 k-points): from 12 s (bands at 384 k-points) to 19 s (bands at 320 k-points) on 16 vCPUs (AMD EPYC), summing to 50 s.", "BoltzTraP2, band interpolation and Boltzmann transport, 3 runs (8 atoms, 4 bands): from 4 s (70 irreducible k-points) to 6 s (384 irreducible k-points) on 4 vCPUs (AMD EPYC), summing to 14 s.", "Together these used 18 vCPU-minutes."]}}